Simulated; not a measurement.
{"formula": "Sc2NiRu3", "space_group": "R-3m", "property": "band gap", "method": {"name": "HSE06, without phonons or spin–orbit coupling", "program": "dft", "known_error": "In our tests HSE06 closed several narrow gaps, of up to 0.3 eV, and an optical one of 0.75 eV. A zero can also be false where the real crystal has a lower symmetry."}, "values": {"band_gap_eV": 0.0}, "structure": {"cell": {"a": 5.084, "c": 12.434}, "sites": [["Sc", "6c", 0, 0, 0.3767], ["Ni", "3a", 0, 0, 0], ["Ru", "9d", 0.5, 0, 0.5]], "relaxed_in": "r²SCAN", "starting_structure": "a calculated one from the Alexandria database"}, "ground_state": {"method": "r²SCAN", "program": "dft", "energy_above_hull_meV_per_atom": 1, "band_gap_eV": 0.0, "magnetic_order": "none"}, "run_times": {"this_property": ["HSE06 single point with band energies (6 atoms, 243 k-points, bands at 10 k-points): 30 s on 16 vCPUs (AMD EPYC)."]}}